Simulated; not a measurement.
{"formula": "La3SnO", "space_group": "Imm2", "property": "Bader charges", "method": {"name": "r²SCAN+rVV10, with Bader's analysis of the density", "program": "our DFT code", "known_error": "In our tests on over 100 crystals, our DFT code's and VASP's mean charges of an element differed by 0.01 e in the median, and by about 0.3 e at most, in perchlorates, where our DFT code's match a calculation with all the electrons."}, "notes": ["Sites are numbered by element in the order of the structure's list, and are given only where an element's atoms differ by 0.05 e or more.", "A Bader charge is not an oxidation state: in a salt it's usually smaller, and in an alloy it also counts how the atoms share the space.", "Our own script averages the atoms' charges, and gives any maximum of the density on a bond between two like atoms of a non-metal or metalloid to those atoms.", "Electrons between the atoms, as in an electride, count as an atom's unless the density has a maximum there.", "The values leave out spin–orbit coupling."], "caution": "The crystal's structure or ground state is in some doubt; see the notes after the results.", "values": {"mean_charges_e": {"La": 1.1, "Sn": -1.88, "O": -1.43}, "charges_of_unlike_sites_e": {"La1": 1.05, "La2": 0.92, "La3": 1.34}, "mean_basin_volumes_Å3": {"La": 27.5, "Sn": 43.6, "O": 13.4}}, "structure": {"cell": {"a": 4.325, "b": 5.219, "c": 12.352}, "sites": [["La", "2a", 0, 0, 0], ["La", "2a", 0, 0, 0.4246], ["La", "2b", 0, 0.5, 0.2048], ["Sn", "2b", 0, 0.5, 0.7055], ["O", "2b", 0, 0.5, 0.0114]], "relaxed_in": "r²SCAN+rVV10", "starting_structure": "a calculated one from the Alexandria database"}, "ground_state": {"method": "r²SCAN+rVV10", "program": "our DFT code", "energy_above_hull_meV_per_atom": 86, "magnetic_order": "ferromagnetic", "kind_of_order_is_decided_in_this_method": false}, "notes_on_the_results": {"notes": ["The remaining notes are on the crystal's structure and ground state.", "The crystal lies 86 meV per atom above another structure of this formula, one from Alexandria in space group Pm-3m.", "DFT often gives a metal weak moments that the real one lacks, so this one's may not be real."]}, "run_times": {"this_property": ["Our DFT code, r²SCAN+rVV10 single point with Bader charges (5 atoms, 648 k-points, spin-polarised): 38 s on 16 vCPUs (AMD EPYC)."]}}